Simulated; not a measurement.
{"formula": "Zr3N4", "space_group": "Pnma", "property": "core-level binding energy in X-ray photoemission", "of": {"line": "Zr 3d5/2"}, "method": {"name": "HSE06 without the valence electrons' spin–orbit coupling, with a core electron taken out of one atom in a supercell of 84 atoms, and the valence electrons relaxed (ΔSCF)", "program": "dft", "known_error": "In our tests without moments, this calculation in HSE06 put 15 measured lines of elements past Ti too low by 0.4 to 2.8 eV, so only differences between one element's crystals should be set against measurements."}, "notes": ["The hole leaves the supercell charged. The DFT code adds 0.21 eV for its periodic images, with the electrons' permittivity of 9.0 to 10.0 that it gives in r²SCAN.", "Counted from the valence band's top, an energy tells as much of that top as of the atom's charge, and a spectrum that is counted from the Fermi level would lie higher.", "The sites of Zr are numbered as the structure lists them, and a value without a site is the mean over its atoms.", "The energies are the calculation's own, with no measured line to set their scale. In the supercell, the DFT code's search for a lower state of the electrons was off. Satellites, vibrations and surfaces are left out.", "The remaining notes are on the crystal's structure and ground state.", "The gap in r²SCAN is typically 20 to 30% too narrow, by our tests."], "structure": {"cell": {"a": 9.797, "b": 3.282, "c": 10.817}, "sites": [["Zr", "4c", 0.0691, 0.25, 0.1249], ["Zr", "4c", 0.1069, 0.25, 0.5935], ["Zr", "4c", 0.2308, 0.25, 0.8529], ["N", "4c", 0.006, 0.25, 0.7745], ["N", "4c", 0.2624, 0.25, 0.2151], ["N", "4c", 0.3567, 0.25, 0.4819], ["N", "4c", 0.397, 0.25, 0.9723]], "relaxed_in": "r²SCAN", "starting_structure": "a calculated one from the Materials Project"}, "values": {"binding_energy_from_the_valence_band_top_eV": 178.39, "binding_energy_from_the_valence_band_top_by_site_eV": {"Zr1": 178.25, "Zr2": 178.36, "Zr3": 178.57}, "counted_from": "the valence band's top"}, "ground_state": {"method": "r²SCAN", "program": "dft", "energy_above_hull_meV_per_atom": 0, "magnetic_order": "none"}, "notes_on_the_results": {"notes": ["The same calculation in plain r²SCAN gives a mean of 180.01 eV. Part of that difference is the core's own, and alike in all of the element's crystals."]}, "run_times": {"this_property": ["HSE06 single point (28 atoms, 24 k-points): 39 s on 16 vCPUs (AMD EPYC).", "r²SCAN DFPT permittivity and Born charges with their ground state (28 atoms, 81 k-points, 81-point k-mesh for the density and further k-points of its own for the field's response): 56 s on 16 vCPUs (AMD EPYC).", "pydefect, image-charge correction: 1 s on 4 vCPUs (AMD EPYC).", "HSE06 ΔSCF core-level binding energy from a ground state and a spin-polarised core-hole run, 3 runs (84 atoms, 8 k-points): 45 to 50 min each on 32 vCPUs (AMD EPYC), summing to 2.3 h.", "r²SCAN single point (28 atoms, 24 k-points): 8 s on 4 vCPUs (AMD EPYC).", "r²SCAN ΔSCF core-level binding energy from a ground state and a spin-polarised core-hole run, 3 runs (84 atoms, 8 k-points): 85 s to 2.2 min each on 16 vCPUs (AMD EPYC), summing to 5.3 min.", "Together these used 77 vCPU-hours."]}}